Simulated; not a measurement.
{"formula": "Rb2UO2Se2", "space_group": "C2/m", "property": "refractive index and optical absorption", "method": {"name": "r²SCAN+rVV10 by independent particles, moved to HSE06's gap, without excitons, local fields, phonons or spin–orbit coupling", "program": "dft", "known_error": "In our tests on 54 crystals with direct gaps over 1.2 eV, it missed the refractive index measured below the gap by 3% on average, while Abbe numbers were about a quarter too high, and absorption near the edge was often only half the measured."}, "notes": ["With an empty 5f shell, the real absorption can begin far under HSE06's gap. UO₃'s begins about 1 eV under it (Wei et al., Chem. Sci. 16, 6744, 2025), and uranyl salts absorb from 2.5 eV (Skrodzki et al., Sci. Rep. 8, 11629, 2018), though our HSE06 gives UO₂F₂ a gap of 5.0 eV. If p, d or f levels of uranium form a band edge, spin–orbit coupling mixes them, which can brighten a weak or forbidden transition, though not one that parity forbids, and can shrink the spread between polarisations. r²SCAN+rVV10 misplaces the f levels of uranium, so the transitions from or to them are unreliable.", "The onsets share the error of HSE06's gap. In our three tests on gaps that end in an empty f level, HSE06 without spin–orbit coupling lay 0 to 1.1 eV above the measured optical gap.", "Coordinates of k are in the reciprocal axes of the conventional cell.", "The remaining notes are on the crystal's structure and ground state.", "The gap in r²SCAN+rVV10 is typically 20 to 30% too narrow, by our tests.", "With spin–orbit coupling a gap in r²SCAN+rVV10 is usually too narrow, so it needn't be nearer the real one than the gap without."], "caution": "Some of these results are doubtful; see the notes after them.", "values": {"refractive_index_at_long_wavelengths": 2.15, "electronic_permittivity": 4.62, "refractive_index_at_589_nm": 2.44, "refractive_index_at_589_nm_by_polarisation": {"at 20° from a": 2.0, "at 10° from c": 2.42, "along b": 2.84}, "birefringence_at_long_wavelengths": 0.423, "birefringence_at_589_nm": 0.839, "abbe_number": null, "onset_of_direct_absorption_at_1_per_μm_eV": 2.38, "onset_above_band_gap_eV": 0.09, "onset_of_direct_absorption_at_10_per_μm_eV": 2.49, "direct_absorption_at_589_nm_per_μm": 0, "efficiency_of_an_ideal_solar_cell_0.5_μm_thick_by_direct_absorption_percent": 14.3}, "structure": {"cell": {"a": 13.059, "b": 4.236, "c": 7.732, "beta": 120.48}, "sites": [["Rb", "4i", 0.1804, 0, 0.7055], ["U", "2a", 0, 0, 0], ["O", "4i", 0.1557, 0, 0.0688], ["Se", "4i", 0.4559, 0, 0.724]], "relaxed_in": "r²SCAN+rVV10", "starting_structure": "a guess, made by putting other elements into another crystal's structure, and relaxing or resizing it with learned potentials"}, "ground_state": {"method": "r²SCAN+rVV10", "program": "dft", "energy_above_hull_meV_per_atom": 0, "magnetic_order": "none"}, "notes_on_the_results": {"notes": ["Every transition is moved up by 0.93 eV, which makes the least direct gap 2.36 eV, as in HSE06. The band gap in HSE06 is 2.29 eV, and without phonons nothing is absorbed between the two.", "The transition across r²SCAN+rVV10's least direct gap, at the zone-boundary point k = (0, 0, 0.5), is weak: its Kane energy 2|p|²/m is 0.02 eV, as a mean over polarisations. The first transition at that point whose mean Kane energy is 1 eV or more lies 2.43 eV higher.", "Some polarisation reaches 1 per μm at 2.37 eV, and at 2.47 eV all of them do, a spread of 0.10 eV. The first polarisation lies at 10° from c and the last nearly perpendicular to the bc plane, 87° apart.", "Up to 9 eV, the mean ε₂, smoothed by 0.1 eV, has 5 peaks, of which the lowest in energy and the most prominent are 5.7 at 2.9 eV, 3.3 at 3.7 eV, 2.6 at 4.8 eV and 8.0 at 8.4 eV.", "The mean index rises by 0.5433 from 656 to 486 nm, for an Abbe number of 2.7, which doesn't count, since the crystal absorbs at or near those wavelengths.", "Sunlight (AM1.5G) offers 9.1 mA/cm² above the band gap of 2.29 eV, of which a film 500 nm thick on a mirror, with no reflection at its front, absorbs 7.8 by direct transitions. With only the radiative loss of a perfect absorber with that gap, a film's efficiency would be 14.3%.", "Spin–orbit coupling, which is left out, narrows the least direct gap by 0.35 eV, and may move the onsets by as much. The absorption at 589 nm could then be much stronger. A solar cell's efficiency could be far from this one."]}, "run_times": {"this_property": ["HSE06 single point with band energies (7 atoms, 108 k-points, bands at 5 k-points): 1.8 min on 16 vCPUs (AMD EPYC).", "r²SCAN+rVV10 single point with independent-particle optics (7 atoms, 108 k-points, 84 bands, k·p interpolation between the k-points): 44 s on 4 vCPUs (AMD EPYC).", "r²SCAN+rVV10 single point with independent-particle optics (7 atoms, 108 k-points, 1 k-point for the optics, 24 empty bands): 25 s on 4 vCPUs (AMD EPYC).", "Together these used 34 vCPU-minutes."]}}